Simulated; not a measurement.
{"film": "Mo", "face": "Mo(111)", "precursor": "Mo(CO)6", "co_reactants": ["H2"], "about": "A calculated cycle of thermal atomic layer deposition (ALD), in growth on one face of the film itself, so it says nothing of nucleation on another material. Its values are calculated, and use a measurement only where they say so. The precursor and the process may never have been tried, and volatility wasn't calculated. * marks an adsorbed species, (g) a gas and (s) a solid. Formulas show which atoms are joined, and no multiple bonds.", "caveat": "In rev-vdW-DF2's tests of this slab with Cl, CO and an adatom, a finer k-mesh than the energies' moved an energy of adsorption by up to 0.03 eV (1.5%), a wider cell (where the site was the same) by 0.010 eV (0.6%), and more held layers by 0.06 eV (3.7%), where the percentages are of those energies' mean size.", "series": ["Thermal ALD on Mo(111) with H2, in which the metal's precursor changes", "Thermal ALD on Mo(111) from Mo(CO)6, in which the co-reactant changes", "Thermal ALD from Mo(CO)6 and H2, in which the film or its face changes"], "conditions": "Mo(CO)6 at 10 Pa for 2 s, then H2 at 100 Pa for 10 s, each followed by 5 s in vacuum.", "method": {"slab": "The slab was cut from the crystal at rev-vdW-DF2's lattice (a = 3.149 Å), and is 9.7 Å thick, with its lowest 50% of atoms held. In rev-vdW-DF2 its surface energy is 8% above that of the lowest face that was tried, (110).", "dft": "Plane-wave PAW DFT in our DFT code. Each adsorbed fragment and each step was calculated alone on a slab about 11 to 14 Å wide. Learned potentials proposed poses and paths, and rev-vdW-DF2 gave the structures and the adsorbates' harmonic vibrations. r²SCAN+rVV10, optB88-vdW and RPBE are single points on those. optB88-vdW is close kin to rev-vdW-DF2, so their agreement shows little. RPBE has no dispersion, and can leave a molecule unbound on those structures, which acts as a false barrier to its landing, so its kinetics means little for bulky precursors.", "network": "The steps were listed by rule: the loss of each ligand, the scissions of small fragments, chosen transfers of H and of ligands, and the ways to volatile products. A step outside that list may be faster. A metal complex or silane that any of our cycles doses is taken only in the pose in which it lands, even where a step makes it on the face. Some have a form that is lower by 0.2 to about 2 eV, so such a step can be far too slow. No step here joins C* to C2*, which can matter. ", "rates": "Harmonic transition-state theory, on the adsorbates' own modes less a saddle's lowest, with those under 50 cm⁻¹ raised to that, and ideal gases with their full entropy. There's no tunnelling, and equivalent paths count once. Diffusion and a molecule's landing in its adsorbed state are assumed to have no barrier. An atom joins or leaves a solid, with no barrier, as a bare adatom. On a flat face a lone one usually lies well above the solid, so the last ligand may leave more easily at a real step or island. A metal atom can also do so with one of the face's O, as at a kink, and in a further run with one halogen. Either can give etching, which may or may not be real. Where DFT's layers of a compound film's own elements, or of Al or Zn, gather into islands, atoms also pass straight between those and the solids, which can speed etching as well as growth, though a step's values are a lone adatom's. Other atoms first have to leave theirs.", "simulation": "Our own mean-field rate equations, with 15 sites a nm² and nothing fitted to measurements, ran from the clean face for up to 100 cycles. Residues can go on building up for thousands, so even a growth that isn't marked as still changing may later fall, or stop. By-products never return, one with a metal, Si or B but no C or H leaves no faster than its vapour pressure in that functional allows (where it isn't also a reactant, and the calculated solids and 100 Pa of O2 can make it up; RPBE's is often many powers of ten above the others', and can give false etching), and the face keeps its structure. In a cycle, residues stay on top and block the face, and a solid that their chemical potentials favour is only noted. The precursor was also run by itself, on the steps that all its cycles on this face share, and once more with its metal's carbides, nitrides, oxides and phosphides free to grow and one atomic layer of the film within reach. Any carbon of its own can also become graphite, with no barrier, in a third such run, and in no other. In those three its own O, and its N except on a nitride, are crowded as its other fragments are. No other solid has a surface of its own, so the model can miss the growth of an oxide that ends a real window. The cycles ended sooner only where they repeated exactly, or were very slow to integrate. Any others are marked as still changing if their deposit varied by over 5% plus 0.005 atoms a nm² in the last 30, unless they swing. A swing's mean can depend on the time steps. Bare foreign adatoms that are under 1e-20 a site name no solid, unless the face also holds islands of them, or bare carbon chains.", "crowding": "A fragment's binding weakens as in DFT's layers of it, or of one with the same two or more atoms other than H, and steeply beyond the densest, which a small cell can make too sharp for a large ligand. Any other, and NH3, is raised by the layer's spreading pressure times its van der Waals footprint, and if it's volatile by at most its binding. Any attraction in DFT's layers is left out, unless single atoms gather into islands. A gas with a calculated vapour pressure counts as volatile above 1e-4 Pa, a sharp switch that can itself start or stop the growth. Only this cycle's own layers lend their curves, so another cycle on this face may crowd the same fragment differently. A molecule that may lie on top of the layer takes almost no room, so one that evaporates slowly can pile up past a layer. A metal complex's saddle is raised as its reactants are, and any other by the mean of its two sides. There are no hydrogen bonds between unlike species, so NH3 and H2O are hindered too much. In 5678 of our rev-vdW-DF2 calculations of a fragment or a saddle in a layer of another, made after this rule was chosen, the mean rise was 0.52 eV, and 0.80 eV by this rule, whose mean error was 0.50 eV (77% of the rises' mean size). 40% of those layers were of O, CO, Cl or F, and 75% on pure metals. A full layer can jam, since a step's products need their whole size in it, which can give a false lack of growth. Growth can be very sensitive to those sizes: making one residue 7% smaller cut one cycle's a hundredfold, and giving fragments that differ only in H their own sizes, in place of one, moved some onsets by over 200 K, in several functionals alike. The model also assumes that H crowds only H, that bare metal atoms crowd only each other, that a co-reactant's own O, N, halogen, Si, B, Al or Zn species crowd only each other (but for O beside a halide or oxide precursor), and that all the rest crowd each other. In DFT's layers those groups do crowd each other. The assumption stands in for a real layer's defects and for reactions on top of it, so the groups' amounts can add up to more than a real face holds. One further run has a single group."}, "checks_against_measurements": ["This model missed our pass mark against published processes (70% of each outcome right, and temperatures within 50 K, better than guessing their median and 75% in order). So did an earlier version, whose cases guided its changes. It ran at its own doses, on flat faces, and is fitted to no case, but wasn't built blind to any. Growth counted, self-limited or not, at any temperature that the paper tried, unless one foreign solid stayed favoured. The figures are rev-vdW-DF2's. Its new cases are too few for a pass. Of 6 processes that grew the metal, it grew it in 3, but all of those are just old cases with one more dose. In 6 that grew an oxide or a nitride, it grew no metal, but nothing else either. For 7 precursors, its temperatures of decomposition were a mean 219 K from the published ones (42% of the absolute temperature; +162 K with its sign), or 120 K (23%; +40 K) if their carbon can become graphite, against 85 K for guessing their median. Many of the published ones are only upper bounds, and one is disputed. On the old cases, which are no test of the changes, it grew the metal in 19 of the 24 that did (RPBE in 4, and rev-vdW-DF2 in 2 if every adsorbate crowds every other), and wrongly in 3 of the 11 that didn't. It was off by 78 K (16%; +58 K) in 18 lowest reported temperatures of growth, against 47 K for guessing, and by 267 K (50%; +255 K) in 8 of decomposition, or 126 K (24%; +37 K) with graphite, against 86 K. Temperatures outside 50 to 650 °C count as those ends, and without graphite 9 of the 15 precursors didn't decompose below 650 °C. Most of the processes that grew the metal burn the ligands of Ru, Rh or Ir, and none confirms the model's growth from a chloride, or of a silicide or an aluminide.", "The model also missed our pass mark on published processes for Co, Cu, Ni, Pt, W and four nitrides, with no silicide or aluminide among them. They were listed beforehand, but the model was then changed after runs on closely related cycles, and a few weren't calculated. In rev-vdW-DF2 it grew the metal in 13 of 15 that did (7 if every adsorbate crowds every other, and 4 in RPBE), though two of those were only a Cu precursor's own decomposition. The count stayed at 13 until more of nitrogen's steps were added, which made it 14, but that came after these results had been seen, so the gain is no test. It grew the metal in just 2 of 12 more that had been set aside as poorer tests. It grew a conducting nitride in 2 of 10 that did, and only from 450 °C. Of 28 that gave an oxide, another nitride or nothing, it wrongly grew the conductor in 11 (4 with that crowding), and nothing in 14. With O₂ or O₃ as the only co-reactant, all 12 processes of Co, Cu, Ni and W really gave oxides, but it gave the metal in 7. It was off by a mean 122 K (23% of the absolute temperature; +89 K with its sign) in 11 lowest reported temperatures of growth, most of all on the nitrides, against 79 K for guessing their median. In 11 temperatures of decomposition, many only bounds and none on Cu or Ni, it was off by 264 K (51%; +264 K), or 135 K (26%; +84 K) with graphite, against 66 K. Those figures count as 650 °C the 2 that didn't grow below that, and the 7 that didn't decompose (1 with graphite).", "Against the tabulated enthalpies of 26 whole reactions of 12 precursors (halides, carbonyls and RuO₄), for each molecule of precursor, the mean absolute error was 1.57 eV (47% of the mean size) in rev-vdW-DF2, 1.59 (47%) in r²SCAN+rVV10, 1.94 (57%) in optB88-vdW and 1.76 (52%) in RPBE. Every one was too far uphill in every method, so the methods' spread doesn't show this error. VASP repeated three of them in all but RPBE, and was a further 0.05 to 0.36 eV uphill (2% to 13% of the error). In rev-vdW-DF2, 93 differences between them of over 0.3 eV (5.1 on average) were 15% off, and 95% had the right sign. So rev-vdW-DF2 missed our pass mark (0.5 eV and 15%). For 3 that burn two precursors' ligands, the mean absolute error was 5.53 eV (8.9% of the mean size) in rev-vdW-DF2, 4.46 (7.1%) in r²SCAN+rVV10, 5.67 (9.1%) in optB88-vdW and 4.88 (7.8%) in RPBE. So rev-vdW-DF2 missed our pass mark (the same).", "Against 15 barriers of small molecules on Ru, Rh, Ir and NiAl, derived from measurements (three are those of functionals that match molecular beams, one of them RPBE), the mean absolute error was 0.41 eV (46% of the mean size) in rev-vdW-DF2, 0.50 (55%) in r²SCAN+rVV10, 0.35 (39%) in optB88-vdW and 0.16 (18%) in RPBE. On average rev-vdW-DF2 put the 7 from the gas 0.56 eV (77%) too low, the 5 splittings on the surface 0.29 eV (31%) too low and the 3 recombinations 0.28 eV (22%) too high. In rev-vdW-DF2, 29 differences between them of over 0.2 eV (0.87 on average) were 58% off, and 86% had the right sign. So rev-vdW-DF2 missed our pass mark (0.2 eV and 25%, with differences under 50% off and 85% right in sign). RPBE met it. Trends between faces are barely tested. No measured case had a halogen, a precursor or a large ligand, or was on Mo or a silicide.", "Against 9 binding energies of H, O and small molecules on Ru, Rh and Ir, derived from measurements, the mean absolute error was 0.33 eV (29% of the mean size) in rev-vdW-DF2, 0.49 (43%) in r²SCAN+rVV10, 0.33 (29%) in optB88-vdW and 0.29 (25%) in RPBE. In rev-vdW-DF2, all of them were too strong. RPBE's error is mostly that of NH₃ and two alkanes, which it binds too weakly or not at all. In rev-vdW-DF2, 7 differences between them of over 0.2 eV (0.61 on average) were 25% off, and 100% had the right sign. So rev-vdW-DF2 missed our pass mark (0.2 eV and 25%, with differences under 50% off and 85% right in sign). Trends between faces are barely tested. No measured case had a halogen, a precursor or a large ligand, or was on Mo or a compound."], "this_network": {"fragments": 39, "steps": {"with a saddle": 59, "dropped, since a fragment of theirs falls apart by itself": 1}, "layers": 10}, "how_steps_are_given": "Each functional's list is the reaction energy and the barrier (electronic, in eV), and log10 of the rate constant per second at 200, 300 and 400 °C. All are for the bare face, and count from reactants that lie apart, so crowding changes them. A rate is the constant times each reactant's coverage, and a landing's is for one site at its dose's pressure. The bonds and the prefactor are rev-vdW-DF2's, and the prefactor goes with the electronic barrier at 300 °C. The lists of fastest steps rank only scissions, chosen transfers and desorption, and not additions or most other reverse steps, which may be faster.", "cycle": {"simulation": "rev-vdW-DF2's at 100 °C", "outcome": "unlimited growth, with solid MoC favoured; the precursor by itself deposits more if its residues can form Mo2C", "its last cycle's balance for each Mo atom, to two figures, without traces but with side reactions, which an endless supply of gas can make huge": "Mo(CO)6(g) → Mo(s) + 6 CO(g)", "route": "One closed route along that cycle's net flows, for one unit of Mo. Others run beside it, so its net reaction needn't be the balance. On balance this route takes up no H2.", "net": {"reaction": "Mo(CO)6(g) → Mo(s) + 6 CO(g)", "electronic energy, and free energy at 200, 300 and 400 °C with each gas at 1 bar, in eV": {"rev-vdW-DF2": [5.08, 1.32, 0.61, -0.1], "r²SCAN+rVV10": [5.26, 1.5, 0.79, 0.09], "optB88-vdW": [5.06, 1.31, 0.59, -0.11], "RPBE": [4.55, 0.79, 0.07, -0.63]}, "agreement": "The functionals agree on the sign at 300 °C, where they differ by up to 0.72 eV, or 140% of its mean size.", "by_other_methods": {"about": "Enthalpy at 298 K, partly from measurement. The gases and the solid's free atoms are in each method, in Gaussians, with rev-vdW-DF2's vibrations. The atoms condense by their elements' measured enthalpies of sublimation (CRC Handbook, 2000), and a compound forms from its elements in rev-vdW-DF2. It has no spin–orbit coupling, whose lowering of a heavy atom would put deposition further downhill. No rate or simulation uses it. Against the tabulated enthalpies of 12 reductions of gaseous halides and oxides by H₂, the mean absolute error was 0.46 eV (20% of the mean size) in ωB97M-V, 0.55 (23%) in ωB97M(2) and 0.35 (15%) in CCSD(T). So ωB97M-V missed our pass mark (0.5 eV and 15%). On the 26 reactions by which the slabs' methods were checked, the mean absolute error was 0.72 eV (21% of the mean size) in ωB97M-V, 0.85 (25%) in ωB97M(2) and 0.32 (9.4%) in CCSD(T). On the 3 that burn ligands, the mean absolute error was 1.68 eV (2.7% of the mean size) in ωB97M-V, 1.68 (2.7%) in ωB97M(2) and 0.32 (2.1%) in CCSD(T) (on the 1 that gave a value). No scored case had Rh or Ir.", "enthalpy_at_25_°C_eV": {"CCSD(T)": 2.57, "ωB97M-V": 2.15, "ωB97M(2)": 3.05}}}, "doses": [{"dose": "Mo(CO)6", "sum": "Mo(CO)6(g) → Mo(s) + 6 CO(g)", "steps": [{"step": "Mo(CO)6(g) → Mo(CO)6*", "rev-vdW-DF2": [-4.41, 0.0, 3.7, 3.7, 3.6], "r²SCAN+rVV10": [-5.01, 0.0, 3.7, 3.7, 3.6], "optB88-vdW": [-4.12, 0.0, 3.7, 3.7, 3.6], "RPBE": [-1.82, 0.0, 3.7, 3.7, 3.6]}, {"step": "Mo(CO)6* → Mo(CO)5* + CO*", "rev-vdW-DF2": [-1.07, 0.09, 11.8, 11.9, 12.0], "r²SCAN+rVV10": [-1.22, 0.09, 11.7, 11.9, 12.0], "optB88-vdW": [-0.95, 0.06, 12.0, 12.2, 12.2], "RPBE": [-0.67, 0.01, 12.6, 12.6, 12.7], "bonds_at_the_saddle": "Mo–C 2.49 Å", "log10_prefactor": 12.7}, {"step": "Mo(CO)5* → Mo(CO)4* + CO*", "rev-vdW-DF2": [-0.93, 0.13, 11.1, 11.4, 11.6], "r²SCAN+rVV10": [-1.0, 0.17, 10.6, 11.0, 11.3], "optB88-vdW": [-0.92, 0.07, 11.7, 11.9, 12.0], "RPBE": [-1.14, 0.0, 13.0, 13.1, 13.1], "bonds_at_the_saddle": "Mo–C 2.75 Å", "log10_prefactor": 12.5}, {"step": "Mo(CO)4* → Mo(CO)3* + CO*", "rev-vdW-DF2": [-0.21, 0.06, 12.3, 12.4, 12.5], "r²SCAN+rVV10": [-0.11, 0.07, 12.2, 12.4, 12.5], "optB88-vdW": [-0.22, 0.05, 12.4, 12.5, 12.6], "RPBE": [-0.68, 0.01, 12.9, 12.9, 12.9], "bonds_at_the_saddle": "Mo–C 2.78 Å", "log10_prefactor": 13.0}, {"step": "Mo(CO)3* → Mo(CO)2* + CO*", "rev-vdW-DF2": [-0.11, 0.19, 9.7, 9.8, 10.0], "r²SCAN+rVV10": [-0.17, 0.01, 11.6, 11.5, 11.4], "optB88-vdW": [0.08, 0.32, 8.3, 8.7, 9.0], "RPBE": [0.66, 0.96, 1.4, 3.0, 4.2], "bonds_at_the_saddle": "Mo–C 2.60 Å", "log10_prefactor": 11.5}, {"step": "Mo(CO)2* → Mo(CO)* + CO*", "rev-vdW-DF2": [0.11, 0.39, 9.4, 10.2, 10.7], "r²SCAN+rVV10": [0.08, 0.34, 9.9, 10.6, 11.0], "optB88-vdW": [0.12, 0.36, 9.8, 10.4, 10.9], "RPBE": [0.05, 0.28, 10.5, 11.1, 11.5], "bonds_at_the_saddle": "Mo–C 3.41 Å", "log10_prefactor": 13.6}, {"step": "Mo(CO)* → Mo* + CO*", "rev-vdW-DF2": [-0.26, 0.13, 11.1, 11.3, 11.5], "r²SCAN+rVV10": [-0.15, 0.2, 10.3, 10.7, 11.0], "optB88-vdW": [-0.23, 0.13, 11.1, 11.3, 11.5], "RPBE": [-0.24, 0.17, 10.7, 11.0, 11.2], "bonds_at_the_saddle": "Mo–C 2.43 Å", "log10_prefactor": 12.5}, {"step": "CO* → CO(g)", "times": "6", "rev-vdW-DF2": [2.03, 2.03, -5.0, -1.3, 1.3], "r²SCAN+rVV10": [2.18, 2.18, -6.6, -2.6, 0.1], "optB88-vdW": [1.92, 1.92, -3.8, -0.3, 2.1], "RPBE": [1.42, 1.42, 1.5, 4.0, 5.8], "log10_prefactor": 16.6}, {"step": "Mo* → Mo(s)", "reaction_energy_eV": {"rev-vdW-DF2": -0.21, "r²SCAN+rVV10": -0.24, "optB88-vdW": -0.19, "RPBE": -0.17}}]}]}, "competing_reactions": {"fastest_steps_of_each_reactant_and_ligand": {"Mo(CO)6*": [{"step": "Mo(CO)6* → Mo(CO)5* + CO*", "values": "as above"}, {"step": "Mo(CO)6* → Mo(CO)6(g)", "rev-vdW-DF2": [4.41, 4.41, -27.4, -19.1, -13.3], "r²SCAN+rVV10": [5.01, 5.01, -33.8, -24.4, -17.8], "optB88-vdW": [4.12, 4.12, -24.3, -16.6, -11.2], "RPBE": [1.82, 1.82, 0.2, 3.7, 6.1], "log10_prefactor": 19.7}], "H2*": [{"step": "H2* → H2(g)", "rev-vdW-DF2": [0.22, 0.22, 12.4, 12.7, 12.9], "r²SCAN+rVV10": [0.3, 0.3, 11.6, 12.0, 12.3], "optB88-vdW": [0.19, 0.19, 12.8, 13.0, 13.1], "RPBE": [0.03, 0.03, 13.0, 13.1, 13.1], "log10_prefactor": 14.7}, {"step": "H2* → 2 H*", "rev-vdW-DF2": [-0.9, 0.1, 12.6, 12.6, 12.7], "r²SCAN+rVV10": [-1.05, 0.07, 12.9, 12.9, 12.9], "optB88-vdW": [-0.91, 0.12, 12.4, 12.5, 12.5], "RPBE": [-0.9, 0.1, 12.6, 12.6, 12.7], "bonds_at_the_saddle": "H–H 1.21 Å", "log10_prefactor": 13.5}], "CO*": [{"step": "CO* → C* + O*", "rev-vdW-DF2": [-0.9, 0.64, 6.4, 7.5, 8.3], "r²SCAN+rVV10": [-0.99, 0.66, 6.3, 7.4, 8.2], "optB88-vdW": [-0.9, 0.64, 6.4, 7.5, 8.3], "RPBE": [-0.62, 0.81, 4.6, 6.0, 7.0], "bonds_at_the_saddle": "C–O 1.76 Å", "log10_prefactor": 13.2}, {"step": "CO* → CO(g)", "values": "as above"}]}, "the_precursor_alone": {"about": "One dose and purge of the precursor on the clean face at 400 °C, in rev-vdW-DF2's simulation.", "gases_given_off_less_taken_up_per_nm2": {"CO(g)": 3200, "Mo(CO)6(g)": -540, "CO2(g)": 0.78}, "left_on_each_nm2": {"O*": 4.8, "C2*": 2.8, "Mo*": 0.97}, "one_of_its_routes": "Mo(CO)6(g) → Mo(s) + 6 CO(g)", "steps": [{"step": "Mo(CO)6(g) → Mo(CO)6*", "values": "as above"}, {"step": "Mo(CO)6* → Mo(CO)5* + CO*", "values": "as above"}, {"step": "Mo(CO)5* → Mo(CO)4* + CO*", "values": "as above"}, {"step": "Mo(CO)4* → Mo(CO)3* + CO*", "values": "as above"}, {"step": "Mo(CO)3* → Mo(CO)2* + CO*", "values": "as above"}, {"step": "Mo(CO)2* → Mo(CO)* + CO*", "values": "as above"}, {"step": "Mo(CO)* → Mo* + CO*", "values": "as above"}, {"step": "CO* → CO(g)", "times": "6", "values": "as above"}, {"step": "Mo* → Mo(s)", "values": "as above"}]}, "by_thermodynamics": {"about": "Each reactant's most favourable overall reaction by itself or with the film, whatever its rate, among the calculated solids and this network's gases, by rev-vdW-DF2's free energy at 300 °C.", "Mo(CO)6": {"reaction": "14 Mo(s) + Mo(CO)6(g) → 6 Mo2C(s) + 3 MoO2(s)", "electronic energy, and free energy at 200, 300 and 400 °C with each gas at 1 bar, in eV": {"rev-vdW-DF2": [-12.88, -11.18, -10.78, -10.4], "r²SCAN+rVV10": [-13.41, -11.72, -11.31, -10.93], "optB88-vdW": [-13.02, -11.33, -10.93, -10.54], "RPBE": [-7.84, -6.15, -5.75, -5.36]}, "agreement": "The functionals agree on the sign at 300 °C, where they differ by up to 5.56 eV, or 57% of its mean size."}, "H2": "none"}, "decomposition_in_the_gas": {"method": "Single points in Gaussian bases in our DFT code, on PBE0-D3(BJ) structures, for the single steps that a search with the learned potential OrbMol-v2 found likeliest. Saddles have transition-state theory's rates, and bonds that break without one a ceiling, from rejoining at every collision. The rates are for 10 Pa of the vapour in 100 Pa of N2, and are forward ones alone, so less is lost where the products rejoin. Surfaces, chains and routes of several steps aren't counted, and can be far faster. Against 5 measured rates of silanes' and aluminium alkyls' eliminations at high pressure, the rates were off by a mean factor of 18.1 in ωB97M-V, 19.8 in PBE0-D3(BJ) and 86.0 in r²SCAN-D4. As free-energy barriers, in ωB97M-V, 8 differences between them of over 0.2 eV (0.68 on average) were 29% off, and 100% had the right sign. So ωB97M-V missed our pass mark (tenfold, with differences under 50% off and 85% right in sign). No transition metal's rate was checked, nor the slowing at low pressure. These rates aren't in the simulation.", "Mo(CO)6": {"fastest_at_400_°C": "Mo(CO)6 → Mo(CO)5 + CO", "log10 of a ceiling on the calculated channels' forward rate per second at 200, 300 and 400 °C": {"ωB97M-V": [1.6, 4.4, 5.6], "PBE0-D3(BJ)": [0.0, 3.2, 5.1], "r²SCAN-D4": [0.0, 3.2, 5.1], "ωB97M(2)": [0.3, 3.5, 5.2], "CCSD(T)": [1.2, 4.1, 5.5]}}, "H2": {"fastest_at_400_°C": "H2 → 2 H", "log10 of a ceiling on the calculated channels' forward rate per second at 200, 300 and 400 °C": {"ωB97M-V": [-39.8, -31.6, -25.8], "PBE0-D3(BJ)": [-38.0, -30.1, -24.5], "r²SCAN-D4": [-39.4, -31.3, -25.6], "ωB97M(2)": [-39.8, -31.6, -25.8], "CCSD(T)": [-40.2, -31.9, -26.1]}}}}, "simulated_growth": {"about": "Simulated every 25 °C. Growth is the metal's atoms a nm² in the last cycle, and counts from 0.15. It's unlimited, as in chemical vapour deposition, if it's over 30 or if a dose of the precursor by itself still deposits over a quarter as much after 200 to 1,900 s of it, on the shared steps, which lack any traps or routes that this cycle's add. That deposit may then still be changing, by tenfold or more. What one reactant deposits otherwise is named at about that share, and etching is a net loss of the metal. Such rates assume an endless supply of gas. Self-limited growth needn't be saturated, since the cycle may clear the residues that stop a reactant by itself. A window is where growth is self-limited, the metal's share of the deposit is within 9 at.% of the film's, the precursor doesn't go on depositing with its residues, and no foreign solid is named. One is named only if it's favoured at the end of every dose (in unlimited growth, of the precursor's), among the elements and the incomplete set of compounds, nearly all binary, that were calculated. The face also has to hold over one atom a nm² of each of its foreign elements, even if only in whole ligands, so a solid may be favoured within a window too. Of several, the one that gains most for each of its atoms is named, though another may be more stable. Wherever growth passed those tests as self-limited, up to five cycles were also run with the precursor's dose 100 times as long, and likewise with that of any co-reactant with Al or Zn. The precursor's part of a deposit is its metal, and that co-reactant's is all the rest. Unless that part was then under 4.5 atoms a nm², or under 7.5 times the usual growth, whole runs followed with the dose 10 and 100 times as long, and one that swings gives its mean. A rise from one length to the next is steep if each usual dose's length adds over 0.15 atoms a nm², and over a quarter of the usual growth. Growth doesn't count as self-limited where that part passes 45 atoms a nm² (80 for the precursor on a metal, with a co-reactant of Si or B, or with one of Al or Zn where the precursor alone deposits under 0.15) with or after a steep rise, even if it then levels off. Where the hundredfold dose gave under 45, but over 13.5 and over 22.5 times the usual growth, a dose 1,000 times as long was run too, which counts only if its own rise is steep. All those runs start from the clean face, which a longer dose can poison sooner, so a rise can be missed. The amounts are given up to 400 °C, and not for the further runs. All four functionals put every checked deposition from a halide, a carbonyl or RuO4 too far uphill, by about half of its enthalpy's mean size, so a lack of growth, or etching, may be false even where they agree.", "doubt": "The precursor's carbon has no sink in the model's main runs, so any that stays shuts the face, and limits the growth by assumption. A lack of deposition by the precursor alone, or a window's upper end, is therefore no sign that it's stable. In the other limit, if its carbon can also become graphite with no barrier, which may be too easy, the precursor alone first goes on depositing at 100 °C in rev-vdW-DF2. Only bare C atoms and chains become graphite, so any other fragments can jam the face, and delay that by over 100 K. In r²SCAN+rVV10 the equations couldn't be integrated at some temperatures up to 400 °C, which count as giving no growth.", "rev-vdW-DF2": {"outcomes": {"50 to 75 °C": "no growth of Mo, with solid MoC favoured", "100 to 650 °C": "unlimited growth, with solid MoC favoured; the precursor by itself deposits more if its residues can form Mo2C"}, "°C": [100, 150, 200, 250, 300, 350, 400], "Mo in a cycle": [0.15, 2.2, 60, 100, 91, 72, 97], "Mo from the precursor alone, with no sink for its carbon": [0.16, 2.2, 3.1, 27, 50, 29, 18], "the same if its residues can form solids": [0.72, 13, 310, 3900, 35000, 130000, 110000], "Mo from the precursor alone, if its residues can form solids, and its carbon graphite, with no barrier": [0.73, 14, 320, 4600, 42000, 130000, 110000], "still_changing_in_the_last_cycle": "200 to 500 °C", "earlier_cycles_that_did_grow_where_the_last_doesn't,_if_ten_or_more": {"75 °C": 22}, "C left in broken ligands by its first dose": [3.2, 5.4, 5.5, 6.4, 6.5, 5.7, 5.6], "at_75_°C_where_the_cycles_give_no_growth": {"left_on_each_nm2": {"H*": 5.2, "O*": 4.0, "C2*": 2.0, "Mo(CO)3*": 0.84}, "most_limiting_step": "None was confirmed. Making Mo(CO)2* → Mo(CO)* + CO* ten times faster both ways raises the growth a few cycles later from 0.12 to 0.23, the most of 5 tried that pile up no residue, but that gain fades. Over the last 20 of 200 more cycles the mean growth is 0.13 with that haste, and 0.11 without. No other step was followed so long."}}, "r²SCAN+rVV10": {"outcomes": {"50 to 75 °C": "no growth of Mo, with solid MoC favoured", "100 °C": "no growth of Mo, with solid MoC favoured; the precursor by itself deposits more if its residues can form Mo2C", "125 to 350 °C": "unlimited growth, with solid MoC favoured; the precursor by itself deposits more if its residues can form Mo2C", "375 °C": "the equations couldn't be integrated", "400 to 450 °C": "unlimited growth, with solid C favoured; the precursor by itself deposits more if its residues can form Mo2C", "475 to 650 °C": "unlimited growth, with solid MoC favoured; the precursor by itself deposits more if its residues can form Mo2C"}, "°C": [100, 150, 200, 250, 300, 350, 400], "Mo in a cycle": [0.11, 0.55, 15, 38, 68, 65, 52], "Mo from the precursor alone, with no sink for its carbon": [0.1, 0.5, 4.0, 0.75, 6.4, 14, 13], "the same if its residues can form solids": [0.15, 5.0, 82, 1300, 3300, 66000, 120000], "Mo from the precursor alone, if its residues can form solids, and its carbon graphite, with no barrier": [0.15, 5.6, 91, 1500, 16000, 120000, 120000], "still_changing_in_the_last_cycle": "200 to 300 °C", "earlier_cycles_that_did_grow_where_the_last_doesn't,_if_ten_or_more": {"100 °C": 13}, "C left in broken ligands by its first dose": [1.5, 5.5, 5.6, 6.8, 9.9, 11, 10], "at_100_°C_where_the_cycles_give_no_growth": {"left_on_each_nm2": {"H*": 5.9, "O*": 5.1, "C2*": 3.0}}}, "optB88-vdW": {"outcomes": {"50 °C": "no growth of Mo, with solid C favoured", "75 °C": "no growth of Mo, with solid MoC favoured", "100 to 125 °C": "unlimited growth, with solid MoC favoured; the precursor by itself deposits more if its residues can form MoO2", "150 to 175 °C": "unlimited growth, with solid MoC favoured; the precursor by itself deposits more if its residues can form Mo2C", "200 °C": "growth, with solid MoC favoured; the deposit rises steeply with a longer dose of Mo(CO)6, to several layers; the precursor by itself deposits more if its residues can form Mo2C", "225 to 300 °C": "unlimited growth, with solid MoC favoured; the precursor by itself deposits more if its residues can form Mo2C", "325 to 475 °C": "unlimited growth, with solid C favoured; the precursor by itself deposits more if its residues can form Mo2C", "500 to 650 °C": "unlimited growth, with solid MoC favoured; the precursor by itself deposits more if its residues can form Mo2C"}, "°C": [100, 150, 200, 250, 300, 350, 400], "Mo in a cycle": [0.15, 1.1, 21, 140, 230, 160, 230], "Mo from the precursor alone, with no sink for its carbon": [0.16, 1.1, 2.0, 41, 160, 100, 57], "the same if its residues can form solids": [0.42, 8.8, 190, 3000, 28000, 120000, 120000], "Mo from the precursor alone, if its residues can form solids, and its carbon graphite, with no barrier": [0.42, 8.8, 190, 3000, 28000, 120000, 120000], "atoms a nm² in a cycle with longer doses of Mo(CO)6": {"200 °C": {"times as long": [1, 10, 100], "Mo": [21, 79, 220]}}, "still_changing_in_the_last_cycle": "200 and 275 to 525 °C", "C left in broken ligands by its first dose": [2.3, 5.3, 5.3, 5.4, 5.5, 5.3, 5.1], "at_75_°C_where_the_cycles_give_no_growth": {"left_on_each_nm2": {"H*": 5.1, "O*": 2.2, "Mo(CO)3*": 1.8, "C2*": 1.1}, "most_limiting_step": "Mo(CO)2* → Mo(CO)* + CO*, in the dose and purge of H2. Its barrier on the bare face is 0.36 eV. Made ten times faster both ways, it raises the growth a few cycles later from 0.081 to 0.21, the most of 5 tried that pile up no residue. Over the last 20 of 200 more cycles the mean growth is 0.14 with that haste, and 0.076 without."}}, "RPBE": {"outcomes": {"50 to 200 °C": "no growth of Mo, with solid Mo2C favoured", "225 °C": "no growth of Mo, with solid Mo2C favoured; the precursor by itself deposits more if its residues can form Mo2C", "250 to 275 °C": "unlimited growth, with solid Mo2C favoured; the precursor by itself deposits more if its residues can form Mo2C", "300 to 600 °C": "unlimited growth, with solid Mo2C favoured", "625 to 650 °C": "unlimited growth, with solid Mo2C favoured; the precursor by itself deposits more if its residues can form Mo2C"}, "°C": [100, 150, 200, 250, 300, 350, 400], "Mo in a cycle": [0, 0.021, 0.062, 0.24, 0.5, 3.7, 22], "Mo from the precursor alone, with no sink for its carbon": [0, 0.0063, 0.07, 0.17, 1.1, 5.0, 22], "the same if its residues can form solids": [0, 0.01, 0.11, 0.48, 0.17, 0.1, 0.28], "Mo from the precursor alone, if its residues can form solids, and its carbon graphite, with no barrier": [0, 0.011, 0.12, 0.31, 0.15, 0.098, 0.3], "still_changing_in_the_last_cycle": "575 to 650 °C", "C left in broken ligands by its first dose": [0.63, 4.9, 4.9, 4.9, 4.9, 4.8, 4.8], "at_225_°C_where_the_cycles_give_no_growth": {"left_on_each_nm2": {"O*": 4.9, "C2*": 2.5, "Mo*": 0.67}, "most_limiting_step": "Mo(CO)3* → Mo(CO)2* + CO*, in the dose and purge of Mo(CO)6. Its barrier on the bare face is 0.96 eV. Made ten times faster both ways, it raises the growth a few cycles later from 0.098 to 0.39, the most of 7 tried that pile up no residue. Over the last 20 of 200 more cycles the mean growth is 0.36 with that haste, and 0.098 without."}}, "rev-vdW-DF2, if every adsorbate crowds every other": {"50 to 75 °C": "no growth of Mo, with solid MoC favoured", "100 to 650 °C": "unlimited growth, with solid MoC favoured; the precursor by itself deposits more if its residues can form Mo2C"}}, "one_simulated_cycle": {"about": "Cycle 100 of rev-vdW-DF2's simulation at 100 °C, on each nm². Only the largest amounts are given.", "doses": [{"dose": "Mo(CO)6", "gases_given_off_less_taken_up": {"CO(g)": 0.83, "H2(g)": 0.53, "Mo(CO)6(g)": -0.15}, "left_after_its_purge": {"O*": 5.6, "C2*": 2.8, "H*": 1.4, "Mo*": 0.058}}, {"dose": "H2", "gases_given_off_less_taken_up": {"H2(g)": -0.53, "CO(g)": 0.099}, "left_after_its_purge": {"O*": 5.6, "C2*": 2.8, "H*": 2.5, "Mo*": 0.058}}]}, "simulated_window_up_to_400_°C": {"rev-vdW-DF2": "none", "r²SCAN+rVV10": "none", "optB88-vdW": "none", "RPBE": "none", "agreement": "No functional has one.", "rev-vdW-DF2, if every adsorbate crowds every other": "none"}}